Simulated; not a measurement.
{"formula": "TiZn2In", "space_group": "P4/mmm", "property": "optical response and colour of a metal", "method": {"name": "r²SCAN", "program": "dft", "known_error": "In our tests on 21 metals, its reflectance near 633 nm missed the measured one by 4 percentage points in the median, but by 19 to 28 in copper, TiN and AuAl₂, and in an earlier test by 38 in VN."}, "notes": ["The spectrum is that of independent particles, without local fields or spin–orbit coupling. The free electrons' damping isn't calculated, but taken as 0.1 eV. The transitions between bands are smeared by 0.1 eV, and their lifetimes, which would smooth peaks and dips, are left out.", "A reflectance is a flat surface's at normal incidence, and the colour is that of its mirror reflection in daylight. They and ε are means over polarisations. The film is free-standing and has that mean ε, and the sunlight is AM1.5G. The sphere is far smaller than the wavelength, and a value for a range is a mean over photon energy. The dip is the lowest clear local minimum from 390 to 750 nm, and its place is only rough.", "The lowest plasmon is taken as the first energy at which ε₁ rises through zero with an ε₂ under 2, or under 5 if that zero is sharp. The strongest peak of energy loss can lie far higher. Over 8 eV ε₁ often grazes zero, so the plasmon can be many eV wide, and another zero could have counted. Its energy hasn't been tested against measurement."], "values": {"unscreened_plasma_energy_of_free_electrons_eV": 4.46, "least_unscreened_plasma_energy_over_polarisations_eV": 4.4, "polarisation_of_plasmon_and_onset": "none, as they are those of the mean ε", "lowest_plasmon_eV": 13.44, "interband_onset_eV": null, "reflectance_percent": {"450 nm": 36, "550 nm": 50, "633 nm": 52, "650 nm": 52}, "permittivity_at_633_nm": {"ε1": 4.3, "ε2": 21}, "dip_in_reflectance": {"wavelength_nm": 420, "reflectance_percent": 34}, "interband_ε2": {"0.5 eV": 22, "0.75 eV": 21, "1 eV": 21, "1.25 eV": 16, "1.5 eV": 18, "2 eV": 21, "3 eV": 8.7, "5 eV": 15}, "colour_CIELAB": {"L*": 76, "a*": -2, "b*": 14, "C*": 14}, "sunlight_absorbed_by_an_opaque_piece_percent": 50, "daylight_through_a_10_nm_film_percent": 26, "width_of_hyperbolic_range_eV": 0.0, "absorption_of_a_small_sphere_in_water_um2_per_um3": {"400 to 700 nm": 14, "700 to 1350 nm": 6.1}, "mean_interband_ε2_from_800_to_2500_nm": 19}, "structure": {"cell": {"a": 4.043, "c": 4.03}, "sites": [["Ti", "1a", 0, 0, 0], ["Zn", "2e", 0, 0.5, 0.5], ["In", "1c", 0.5, 0.5, 0]], "relaxed_in": "r²SCAN", "starting_structure": "a calculated one from the Open Quantum Materials Database"}, "ground_state": {"method": "r²SCAN", "program": "dft", "energy_above_hull_meV_per_atom": 0, "magnetic_order": "none"}, "notes_on_the_results": {"notes": ["The free electrons' plasma energy is 4.46 eV (4.4 across c and 4.6 along c). The mean ε₁ first rises through zero at 1.11 eV, but with an ε₂ of 19 that is too damped to count as a plasmon. The lowest zero that is sharp, or has little loss, is the plasmon at 13.44 eV.", "Up to 8 eV, the mean ε₂ of the transitions between bands has local peaks of 22 at 1.9 eV and 29 at 4.0 eV. It is already over 1 at 0.3 eV, the lowest energy that is looked at, so no onset is given. A clear window, in which it stays under 1 just above the plasmon, is looked for only where the plasmon lies under 5 eV.", "At 633 nm, depending on the polarisation, it reflects 53% across c and 51% along c, a contrast of 2 points.", "Between 0.5 and 5 eV, a small sphere of it in water absorbs with its most prominent peak at 2.64 eV, where its cross-section for each volume is 20 μm² per μm³ and ε is 2.5 + 11i for the polarisation that absorbs most. By 5 eV that cross-section has risen further, to 32. The sphere's plasmon needs ε₁ near −3.5 and a small ε₂.", "From 4.08 eV to 4.16 eV, ε₁ is negative for one polarisation and positive for another. But to count as hyperbolic it has to be larger in size than ε₂ in both, and no such range is 0.05 eV wide. Within that stretch it comes nearest at 4.11 eV, where ε is 0.85 + 26i across c and −1.0 + 28i along c."]}, "run_times": {"this_property": ["r²SCAN single point with independent-particle optics (4 atoms, 896 k-points, 26 empty bands): 4.6 min on 4 vCPUs (AMD EPYC)."]}}